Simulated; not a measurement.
{"formula": "LaYO2", "space_group": "R-3m", "property": "Seebeck coefficient against doping and temperature", "of": {"carriers": "electrons"}, "method": {"name": "Boltzmann equation at a constant relaxation time, on HSE06's bands with spin–orbit coupling, as our own script fitted them to its levels and r²SCAN's", "program": "The DFT code and BoltzTraP2 26.3.1", "known_error": "In our tests on five undoped semimetals at 300 K, it had the wrong sign in two, and missed the measured coefficients by 8 to 79 μV/K, while it gave another, Fe₂VAl, a false gap of about 1 eV. Our only test on a doped crystal whose bands overlap by over 0.1 eV in r²SCAN was Cu₃SbSe₄, which is really a semiconductor, and there it missed measured coefficients by up to 370 μV/K."}, "notes": ["BoltzTraP2 interpolated the bands from 700 k-points that symmetry leaves distinct, and misses further points near the edges by about 4 meV.", "Each mass is that of one parabolic band with as many electrons and the same conductivity or Seebeck coefficient. Those are of the electrons alone, and count the undoped crystal's own among them.", "The values without an axis are for grains of all orientations side by side.", "While one sign of carrier conducts, the coefficient depends on how the relaxation time changes with energy, and not on its length. The second set of values has scattering in proportion to the density of states, which in doped crystals missed measurements by more, nearly always falling short, and sometimes had the wrong sign. Among undoped semimetals it had the measured sign in CoSi, NbP, NbAs and TaAs, but on r²SCAN's bands not in Fe₂VAl.", "Doping only moves the Fermi level in the static crystal's bands, which is crude at 10²¹ per cm³. Phonon drag and polarons are left out, and whether the crystal can be so doped or so heated isn't calculated."], "caution": "Some of these results are doubtful; see the notes after them.", "values": {"net_doping_per_cm3": [1e+18, 1e+19, 1e+20, 1e+21], "seebeck_coefficient_microvolt_per_K": {"300 K": [-19, -21, -40, -39], "600 K": [-20, -22, -38, -68], "900 K": [-15, -16, -26, -72]}, "seebeck_coefficient_with_scattering_by_density_of_states_microvolt_per_K": {"300 K": [-31, -31, -30, 4], "600 K": [-7, -8, -13, -1], "900 K": [21, 20, 16, 3]}, "seebeck_coefficient_by_axis_microvolt_per_K": {"a": {"300 K": [-18, -20, -40, -38], "600 K": [-16, -18, -34, -66], "900 K": [-8, -9, -20, -69]}, "c": {"300 K": [-25, -26, -42, -48], "600 K": [-59, -61, -71, -81], "900 K": [-76, -77, -83, -96]}}, "conductivity_over_relaxation_time_1e18_per_ohm_m_s": {"300 K": [25, 25, 27, 75], "600 K": [36, 36, 37, 69], "900 K": [47, 47, 48, 67]}, "conductivity_over_relaxation_time_by_axis_1e18_per_ohm_m_s": {"a": {"300 K": [33, 33, 37, 99], "600 K": [48, 48, 50, 91], "900 K": [64, 64, 65, 88]}, "c": {"300 K": [8.0, 8.0, 8.7, 27], "600 K": [11, 11, 12, 25], "900 K": [14, 14, 14, 24]}}, "undoped_seebeck_coefficient_microvolt_per_K": {"300 K": -19, "600 K": -20, "900 K": -15}, "undoped_seebeck_coefficient_with_scattering_by_density_of_states_microvolt_per_K": {"300 K": -31, "600 K": -7, "900 K": 21}, "undoped_seebeck_coefficient_by_axis_microvolt_per_K": {"a": {"300 K": -18, "600 K": -16, "900 K": -8}, "c": {"300 K": -25, "600 K": -59, "900 K": -76}}, "undoped_conductivity_over_relaxation_time_1e18_per_ohm_m_s": {"300 K": 25, "600 K": 36, "900 K": 47}, "undoped_conductivity_over_relaxation_time_by_axis_1e18_per_ohm_m_s": {"a": {"300 K": 33, "600 K": 48, "900 K": 64}, "c": {"300 K": 8.0, "600 K": 11, "900 K": 14}}, "undoped_carriers_of_each_sign_per_cm3": {"300 K": 1e+20, "600 K": 2e+20, "900 K": 3.4e+20}, "fermi_level_above_the_conduction_band_bottom_eV": {"300 K": [0.07, 0.07, 0.09, 0.23], "600 K": [0.07, 0.07, 0.09, 0.22], "900 K": [0.06, 0.06, 0.08, 0.19]}, "conductivity_mass_in_electron_masses": {"300 K": [0.19, 0.19, 0.21, 0.38], "600 K": [0.27, 0.27, 0.29, 0.42], "900 K": [0.38, 0.38, 0.39, 0.5]}, "seebeck_mass_in_electron_masses": {"300 K": [0.96, 0.96, 1.0, 1.3], "600 K": [1.2, 1.2, 1.2, 1.4], "900 K": [1.3, 1.3, 1.3, 1.4]}, "highest_power_factor_over_relaxation_time_1e10_W_per_m_K2_s": {"300 K": 14, "600 K": 32, "900 K": 35}, "doping_at_that_power_factor_per_cm3": {"300 K": 5e+20, "600 K": 1e+21, "900 K": 1e+21}, "seebeck_coefficient_at_that_power_factor_microvolt_per_K": {"300 K": -52, "600 K": -69, "900 K": -72}, "overlap_of_these_bands_eV": 0.13}, "structure": {"cell": {"a": 3.857, "c": 19.501}, "sites": [["La", "3a", 0, 0, 0], ["Y", "3b", 0, 0, 0.5], ["O", "6c", 0, 0, 0.3886]], "relaxed_in": "r²SCAN", "starting_structure": "a calculated one from the Alexandria database"}, "ground_state": {"method": "r²SCAN", "program": "dft", "energy_above_hull_meV_per_atom": 120, "magnetic_order": "none"}, "notes_on_the_results": {"notes": ["The bands are r²SCAN's, corrected by a fit to HSE06's own levels at 84 k-points. Near the edges the fit misses a point that is left out of it by about 8 meV, on average.", "The bands have an overlap of 0.13 eV, against an overlap of 0.17 eV in r²SCAN with spin–orbit coupling. A narrow gap or an overlap can change much with the method, and these results with it. HSE06 places f bands only roughly, so these results would be unreliable if the narrow f bands of La lay near a band edge, which this calculation doesn't tell.", "Within 0.3 eV of their bottom, the conduction bands have minima at a point near k = (0.26, 0.25, 1.43) (6 valleys). Here k is in the reciprocal axes of the conventional cell. Near the valence band's top the fit misses one of HSE06's own levels by 29 meV. Valleys with a barrier of under 15 meV between them count as one.", "If the real crystal has a gap, even HSE06 may leave it too narrow or closed, since the structure was relaxed without one, which can move the bonds that set it.", "The undoped crystal's own electrons and holes change the coefficient by 10 μV/K or more up to 10²⁰ per cm³ at 300 K, up to 10²¹ at 600 K and up to 10²¹ at 900 K, and the second set's often at heavier doping and lower temperature too. Those values hang on the overlap, and on giving electrons and holes the same relaxation time.", "The undoped values hang on the overlap, and the coefficient above all on the assumption that electrons and holes have the same relaxation time. At 900 K the two sets disagree even in its sign, so the bands alone don't settle it.", "The highest power factor is sought among the dopings of 10¹⁷ to 10²¹ per cm³ that give the coefficient the carriers' own sign, and leave the Fermi level within 0.5 eV of the overlap. At 900 K it is still rising at one of those limits. At 300, 600 and 900 K its coefficient is under 100 μV/K in size, so the carriers' own conduction of heat would leave a poor thermoelectric.", "The remaining notes are on the crystal's structure and ground state.", "The ground state's bands, in r²SCAN, touch or overlap only slightly, and that functional can close a real gap."]}, "run_times": {"this_property": ["r²SCAN+SOC single point with band energies, 7 runs (4 atoms, 784 k-points): from 7 s (bands at 20 k-points) to 35 s (bands at 172 k-points) on 16 vCPUs (AMD EPYC), summing to 2.4 min.", "Gaussian-process model of a hybrid's correction to the bands, 4 runs: 2 s each on 4 vCPUs (AMD EPYC), summing to 8 s.", "HSE06+SOC single point with band energies, 3 runs (4 atoms, 108 k-points, light settings): from 3.3 min (bands at 20 k-points) to 6.0 min (bands at 28 k-points) on 16 vCPUs (AMD EPYC), summing to 15 min.", "BoltzTraP2, band interpolation and Boltzmann transport (4 atoms, 2 bands, 700 irreducible k-points): 37 s on 4 vCPUs (AMD EPYC).", "BoltzTraP2, band interpolation and search for valleys (4 atoms, 2 bands, 700 irreducible k-points): 34 s on 4 vCPUs (AMD EPYC).", "Together these used 4.7 vCPU-hours."]}}